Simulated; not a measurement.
{"formula": "NdFe4Al8", "space_group": "I4/mmm", "property": "electric field gradients and quadrupole couplings", "method": {"name": "r²SCAN", "program": "our DFT code", "known_error": "In our tests on 74 crystals, none a known magnet or with a U, 83 quadrupole couplings lay typically 10% from the measured ones, but small ones can be far off, and in four salts with nearly degenerate d orbitals Fe's Mössbauer splittings were mostly 1.6 to 3 times too large."}, "notes": ["The gradients are for atoms at rest. Vzz is the tensor's principal value of largest size. A coupling is the size of eQVzz/h, for the isotope's tabulated quadrupole moment Q (Stone, IAEA, INDC(NDS)-0833, 2021). A site's number counts its element's sites in the structure's order.", "The gradients are those of the magnetic state, whose order, uneven filling of the orbitals or slight distortion can give a site a gradient or an asymmetry that the structure's symmetry forbids. Where it makes a site's atoms differ, the largest is given. An NQR line leaves out the hyperfine field of that order, which would split it.", "In our tests on five metals of lanthanides with 4f in the core, each relaxed in both codes, our DFT code's and VASP's gradients at atoms other than the lanthanide and Pt differed by up to a quarter, and small ones and their asymmetries by more.", "Any hyperfine field from the 4f moments of Nd is left out.", "The remaining notes are on the crystal's structure and ground state.", "Nd is calculated as trivalent, with its 4f electrons held in the core, so their moment and levels are left out. Its PAW file is pslibrary's, regenerated with an added f projector that was set by agreement with VASP.", "r²SCAN can give a metal moments that are too large, or that the real one lacks, and can choose the wrong order."], "caution": "Some of these results are doubtful; see the notes after them.", "values": {"sites": {"Nd": {"Vzz_1e21_V_per_m2": null}, "Fe": {"Vzz_1e21_V_per_m2": -2.54, "asymmetry": 0.27}, "Al1": {"Vzz_1e21_V_per_m2": -2.06, "asymmetry": 0.72, "Vzz_axis": "at right angles to c", "isotope": "27Al", "quadrupole_coupling_size_MHz": 7.3, "highest_NQR_line_MHz": 2.02}, "Al2": {"Vzz_1e21_V_per_m2": 2.88, "asymmetry": 0.79, "Vzz_axis": "at right angles to c", "isotope": "27Al", "quadrupole_coupling_size_MHz": 10.2, "highest_NQR_line_MHz": 2.79}}}, "structure": {"cell": {"a": 8.807, "c": 5.01}, "sites": [["Nd", "2a", 0, 0, 0], ["Fe", "8f", 0.25, 0.25, 0.25], ["Al", "8i", 0.3437, 0, 0], ["Al", "8j", 0.2745, 0.5, 0]], "relaxed_in": "r²SCAN", "starting_structure": "a calculated one from the Materials Project"}, "ground_state": {"method": "r²SCAN", "program": "our DFT code", "energy_above_hull_meV_per_atom": 0, "magnetic_order_without_4f_moments": "ferromagnetic", "kind_of_order_is_decided_in_this_method": false}, "notes_on_the_results": {"notes": ["In 10²¹ V/m², Vzz comes out as +10.6 (asymmetry 0.00) at Nd. That isn't given as a value, since the 4f electrons are frozen as a round shell, which leaves out their own gradient.", "By Löwdin's projections, Al1's p orbital along the axis of Vzz holds 0.87 electrons, and the two across it 0.72 each on average; Al2's p orbital along the axis of Vzz holds 0.67 electrons, and the two across it 0.84 each on average. These counts move charge from anions to cations, so they compare only between sites with like neighbours, and to about 0.03 electron. In our tests an imbalance of under 0.2 electron followed the gradient poorly.", "At Fe, a coarser mesh of k-points may change the gradient by up to a quarter, or by 0.04 × 10²¹ V/m² where it is small.", "The remaining notes are on the crystal's structure and ground state.", "The magnetic order is undecided, since the lowest states are too close to rank with confidence."]}, "run_times": {"this_property": ["Our DFT code, r²SCAN single point with electric field gradients, 2 runs (13 atoms, spin-polarised): 18 s (500 k-points) and 29 s (1,215 k-points) on 16 vCPUs (AMD EPYC).", "Our DFT code, r²SCAN single point (13 atoms, 500 k-points, spin-polarised): 22 s on 16 vCPUs (AMD EPYC).", "Together these used 18 vCPU-minutes."]}}